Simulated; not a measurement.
{"title": "Sn dissolved in TaC", "series": ["Guests in TaC, between the sites", "Guests in TaC, on the C site", "Guests in TaC, on the Ta site", "Sn in conducting carbides, between the sites", "Sn in conducting carbides, on a metal's site", "Sn in conducting carbides, on a non-metal's site"], "method": "Plane-wave PAW DFT in our DFT code, in a neutral periodic cell of the ideal crystal, of fixed size, at 0 K, with no zero-point energy or spin–orbit coupling. The learned potential PET-OMat-S 1.0 proposed starting structures, and gives none of the values. r²SCAN relaxed them with quicker settings: a 2×2×2 k-mesh, a smearing of 0.2 eV, coarser grids, larger cores for a host's late metals, and plane waves that fade out around 390 eV. r²SCAN's energies are single points at those structures, on a 5×5×5 mesh (interpolated from a coarser one) with that cutoff at 390 eV and a search for lower electronic and magnetic states, and are extrapolated from a smearing of 0.1 eV to none. PBEsol, RPBE and optB86b-vdW gave single points on the coarse mesh, with spin only where r²SCAN has moments and with those structures stretched to each one's own lattice, and take r²SCAN's correction for the mesh. Tantalum has 13 valence electrons.", "definitions": "A solution energy is that of putting one guest atom in the crystal, and is positive where that costs energy. The guest comes from white (β) Sn. A removed host atom goes to a reservoir at either of two limits. Each is where the host meets that pure element (body-centred cubic Ta; diamond) or, if that comes first, where the other element's vacancies cost nothing. Each method has its own limits, which are named as in r²SCAN. These are outer bounds, which ignore antisites, the host's other compounds and any that the guest would form. A relaxation volume is by how much the defect would swell a free crystal, from the cell's pressure. The strain energy is roughly what that swelling would take off the solution energy, and hasn't been taken off. A route's highest saddle includes the making of any vacancy, and so is its activation energy in equilibrium, along its easiest direction. Routes and sites that aren't listed aren't compared, and may be lower.", "known_errors": "These solution energies haven't been checked against measurements. Interstitials' barriers in compounds haven't been checked against measurements. In compounds, activation energies were on average 51% off the measured ones, and 9 of 10 were too high. That misses our mark for the values. In tests, a final mesh 1.6 times as dense moved 9 solution energies by 0.03 eV on average (0.9% of their size, and 0.06 eV at most). Cells of twice the size moved 15 solution energies by 0.05 eV on average (1.4% of their size, and 0.19 eV at most). VASP in our DFT code's place moved 9 solution energies by 0.01 eV on average (0.3% of their size, and 0.03 eV at most).", "host": {"name": "TaC", "structure": "rock salt", "space_group": "Fm-3m (225)", "r²SCAN lattice constants, Å": [4.462, 4.462, 4.462], "r²SCAN bulk modulus, GPa": 336, "supercell": "128 sites, at least 12.62 Å from their images", "formation energy, eV per atom": {"r²SCAN": -0.74, "PBEsol": -0.68, "RPBE": -0.65, "optB86b-vdW": -0.7}, "r²SCAN mean Bader charges, e": {"Ta": 2.01, "C": -2.01}, "r²SCAN chemical potentials, in eV from the pure elements'": {"Ta-rich (where C vacancies cost nothing)": {"Ta": -0.85, "C": -0.63}, "C-rich": {"Ta": -1.48, "C": 0.0}}}, "sites": {"on the Ta site": {"solution energy, eV": {"against pure Ta": {"r²SCAN": 5.62, "PBEsol": 5.69, "RPBE": 5.58, "optB86b-vdW": 5.69}, "Ta-rich (where C vacancies cost nothing)": {"r²SCAN": 4.78, "PBEsol": 4.75, "RPBE": 4.69, "optB86b-vdW": 4.89}, "C-rich": {"r²SCAN": 4.15, "PBEsol": 4.32, "RPBE": 4.28, "optB86b-vdW": 4.3}}, "agreement": "r²SCAN, PBEsol, RPBE and optB86b-vdW put its value against pure Ta from 5.58 to 5.69 eV, a spread of 2% of r²SCAN's value.", "in r²SCAN": {"guest's nearest atoms' distances, Å": {"C": [2.26, 2.26, 2.26, 2.26, 2.26, 2.26]}, "guest's Bader charge, e": 1.83, "guest's Bader volume, Å³": 11.0, "guest's moment, μB": 0.0, "relaxation volume, Å³": 4.4, "those distances in the perfect crystal, Å": {"C": [2.23, 2.23, 2.23, 2.23, 2.23, 2.23]}, "guest's distance from the site, Å": 0.0, "largest move of a host atom, Å": 0.05, "strain energy of the fixed cell, eV": 0.01, "atoms around the guest (x y z from it, Å)": "C 0.00 -2.26 0.00; C -2.26 0.00 0.00; C 0.00 2.26 0.00; C 0.00 0.00 2.26; C 0.00 0.00 -2.26; C 2.26 0.00 0.00; Ta -2.26 -2.26 0.01; Ta 0.00 2.26 2.26; Ta 0.01 -2.26 -2.26; Ta 2.26 -0.01 2.26; Ta -2.26 0.01 -2.26; Ta 2.26 2.26 -0.01; Ta -2.27 0.00 2.27; Ta 0.00 -2.27 2.27; Ta -2.27 2.27 0.00; Ta 2.27 -2.27 0.00; Ta 0.00 2.27 -2.27; Ta 2.27 0.00 -2.27"}}, "on the C site": {"solution energy, eV": {"against pure C": {"r²SCAN": 8.8, "PBEsol": 8.35, "RPBE": 8.47, "optB86b-vdW": 8.4}, "Ta-rich (where C vacancies cost nothing)": {"r²SCAN": 8.17, "PBEsol": 7.92, "RPBE": 8.05, "optB86b-vdW": 7.81}, "C-rich": {"r²SCAN": 8.8, "PBEsol": 8.35, "RPBE": 8.47, "optB86b-vdW": 8.4}}, "agreement": "r²SCAN, PBEsol, RPBE and optB86b-vdW put its value against pure C from 8.35 to 8.80 eV, a spread of 5% of r²SCAN's value.", "in r²SCAN": {"guest's nearest atoms' distances, Å": {"Ta": [2.52, 2.52, 2.52, 2.52, 2.52, 2.52], "C": [3.17, 3.17, 3.17, 3.17, 3.17, 3.17, 3.18, 3.18, 3.18, 3.18, 3.18, 3.18]}, "guest's Bader charge, e": -0.71, "guest's Bader volume, Å³": 17.8, "guest's moment, μB": 0.0, "relaxation volume, Å³": 19.7, "those distances in the perfect crystal, Å": {"Ta": [2.23, 2.23, 2.23, 2.23, 2.23, 2.23]}, "guest's distance from the site, Å": 0.0, "largest move of a host atom, Å": 0.29, "strain energy of the fixed cell, eV": 0.29, "atoms around the guest (x y z from it, Å)": "Ta -2.52 0.01 0.01; Ta -0.01 -0.01 2.52; Ta 0.01 -2.52 0.01; Ta 2.52 -0.01 -0.01; Ta 0.01 0.01 -2.52; Ta -0.01 2.52 -0.01; C -2.24 0.00 -2.24; C -2.24 -2.24 0.00; C 0.00 2.24 2.24; C 0.00 -2.24 -2.24; C 2.24 2.24 0.00; C 2.24 0.00 2.24; C -2.25 2.25 0.00; C 0.00 2.25 -2.25; C -2.25 0.00 2.25; C 2.25 0.00 -2.25; C 0.00 -2.25 2.25; C 2.25 -2.25 0.00"}}, "added, as an interstitial": {"solution energy, eV": {"r²SCAN": 13.19, "PBEsol": 12.85, "RPBE": 12.72, "optB86b-vdW": 12.8}, "agreement": "r²SCAN, PBEsol, RPBE and optB86b-vdW put it from 12.72 to 13.19 eV, a spread of 4% of r²SCAN's value.", "in r²SCAN": {"form": "The guest is on a site of C, 0.08 Å from its centre. An atom of C (2.1 Å from the guest) lies off the sites, 1.37 Å from an atom of C.", "guest's nearest atoms' distances, Å": {"C": [2.07], "Ta": [2.54, 2.55, 2.55, 2.56, 2.56, 2.56]}, "guest's Bader charge, e": -0.27, "guest's Bader volume, Å³": 16.5, "guest's moment, μB": 0.0, "relaxation volume, Å³": 29.4, "atoms around the guest (x y z from it, Å)": "C 1.42 -1.45 -0.42; Ta -0.07 0.07 2.54; Ta -0.06 2.55 0.02; Ta -2.55 0.07 0.03; Ta -0.13 0.13 -2.55; Ta 2.54 0.28 0.03; Ta -0.31 -2.54 0.05; C 2.20 0.05 2.24; C -0.05 -2.20 2.24; C -0.13 -2.20 -2.28; C 2.20 0.12 -2.28; C -2.31 0.06 -2.23; C -0.05 2.31 -2.23; C -0.05 2.29 2.26; C -2.29 0.05 2.26; C -2.28 2.28 0.01; C 2.21 2.35 0.02; C -2.37 -2.21 0.02; C 2.33 -2.29 0.15", "strain energy of the fixed cell, eV": 0.64}}}, "compared": {"Ta-rich (where C vacancies cost nothing)": {"lowest of these sites": {"r²SCAN": "Ta site", "PBEsol": "Ta site", "RPBE": "Ta site", "optB86b-vdW": "Ta site"}, "each route's highest saddle over the guest on its lowest site, eV": {"as an interstitial": {"r²SCAN": 12.21, "PBEsol": 12.22, "RPBE": 11.88, "optB86b-vdW": 11.9}, "by Ta vacancies": {"r²SCAN": 7.7, "PBEsol": 8.54, "RPBE": 7.38, "optB86b-vdW": 8.2}, "by C vacancies": {"r²SCAN": 6.47, "PBEsol": 6.25, "RPBE": 6.19, "optB86b-vdW": 5.98}}, "lowest of these routes": {"r²SCAN": "by C vacancies", "PBEsol": "by C vacancies", "RPBE": "by C vacancies", "optB86b-vdW": "by C vacancies"}}, "C-rich": {"lowest of these sites": {"r²SCAN": "Ta site", "PBEsol": "Ta site", "RPBE": "Ta site", "optB86b-vdW": "Ta site"}, "each route's highest saddle over the guest on its lowest site, eV": {"as an interstitial": {"r²SCAN": 12.84, "PBEsol": 12.65, "RPBE": 12.3, "optB86b-vdW": 12.49}, "by Ta vacancies": {"r²SCAN": 7.07, "PBEsol": 8.11, "RPBE": 6.97, "optB86b-vdW": 7.61}, "by C vacancies": {"r²SCAN": 8.36, "PBEsol": 7.54, "RPBE": 7.44, "optB86b-vdW": 7.76}}, "lowest of these routes": {"r²SCAN": "by Ta vacancies", "PBEsol": "by C vacancies", "RPBE": "by Ta vacancies", "optB86b-vdW": "by Ta vacancies"}}}, "run_times": ["r²SCAN relaxation of the perfect supercell, in our DFT code (128 atoms): 65 s on 16 vCPUs (AMD EPYC).", "r²SCAN single points at the full cutoff, on the fine mesh with a search for lower electronic states, and on the coarse mesh, in our DFT code, 6 runs (128 to 129 atoms): 472 to 1,970 s each on 16 vCPUs (AMD EPYC, AMD EPYC 9755, Intel Xeon).", "single points in PBEsol, RPBE, optB86b-vdW, in our DFT code, 4 runs (128 to 129 atoms): 100 to 521 s each on 8 vCPUs (AMD EPYC, Intel Xeon).", "relaxations of a reference crystal or molecule in each functional, in our DFT code, 8 runs (1 to 8 atoms): 4 to 49 s each on 8 vCPUs (AMD EPYC).", "a search for single sites' forms with the learned potential PET-OMat-S 1.0, which only proposes structures, 2 runs (128 atoms): 85 to 88 s each on 4 vCPUs (AMD EPYC, Intel Xeon).", "r²SCAN relaxations of one site, in our DFT code, 2 runs (128 atoms): 55 to 109 s each on 8 vCPUs (AMD EPYC, Intel Xeon).", "a search for forms and paths with the learned potential PET-OMat-S 1.0, which only proposes structures (129 atoms): 1,419 s on 8 vCPUs (Intel Xeon).", "a stretch of the search for the lowest path, which is many r²SCAN relaxations and elastic bands, in our DFT code, 10 runs (129 atoms): 754 to 3,685 s each on 16 vCPUs (AMD EPYC, AMD EPYC 9755, Intel Xeon).", "a search for forms and paths with the learned potential PET-MAD-S 1.6, which only proposes structures (129 atoms): 3,932 s on 8 vCPUs (AMD EPYC)."]}